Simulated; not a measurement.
{"formula": "Sc2HfTaC4", "space_group": "P2/m", "property": "Bader charges", "method": {"name": "r²SCAN, with Bader's analysis of the density", "program": "our DFT code", "known_error": "In our tests on over 100 crystals, our DFT code's and VASP's mean charges of an element differed by 0.01 e in the median, and by about 0.3 e at most, in perchlorates, where our DFT code's match a calculation with all the electrons."}, "notes": ["A Bader charge is not an oxidation state: in a salt it's usually smaller, and in an alloy it also counts how the atoms share the space.", "Our own script averages the atoms' charges, and gives any maximum of the density on a bond between two like atoms of a non-metal or metalloid to those atoms.", "Electrons between the atoms, as in an electride, count as an atom's unless the density has a maximum there.", "The values leave out spin–orbit coupling."], "structure": {"cell": {"a": 5.618, "b": 3.242, "c": 5.645, "beta": 109.3}, "sites": [["Sc", "1a", 0, 0, 0], ["Sc", "1e", 0.5, 0.5, 0], ["Hf", "1f", 0, 0.5, 0.5], ["Ta", "1g", 0.5, 0, 0.5], ["C", "2m", 0.2533, 0, 0.7382], ["C", "2n", 0.2607, 0.5, 0.2638]], "relaxed_in": "r²SCAN", "starting_structure": "a calculated one from the Alexandria database"}, "values": {"mean_charges_e": {"Sc": 1.73, "Hf": 2.05, "Ta": 2.09, "C": -1.9}, "mean_basin_volumes_Å3": {"Sc": 9.1, "Hf": 10.9, "Ta": 11.1, "C": 14.2}}, "ground_state": {"method": "r²SCAN", "program": "our DFT code", "energy_above_hull_meV_per_atom": 50, "magnetic_order": "none"}, "run_times": {"this_property": ["Our DFT code, r²SCAN single point with Bader charges (8 atoms, 960 k-points): 10 s on 16 vCPUs (AMD EPYC)."]}}